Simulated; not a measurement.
{"step": "H in the O vacancy + H on a nearby anion → the vacancy + H₂, in a cell of charge +2", "site": "a vacancy of O", "place": "0.9 Å into the amorphous Al₂O₃ from interface 1, amorphous ZrO₂ under amorphous Al₂O₃", "stack": "amorphous ZrO₂ on amorphous Al₂O₃", "series": ["the reactions of one O vacancy (at O201, a vacancy of O) in a stack of amorphous ZrO₂ on amorphous Al₂O₃, by the reagent", "the step H in the O vacancy + H on a nearby anion → the vacancy + H₂, in a cell of charge +2, at the O vacancy of amorphous Al₂O₃ in a stack of amorphous ZrO₂ on amorphous Al₂O₃, by its depth at interface 1, amorphous ZrO₂ under amorphous Al₂O₃", "H in the O vacancy + H on a nearby anion → the vacancy + H₂, in a cell of charge +2, at the vacancy that O201 leaves in a stack of amorphous HfO₂ on amorphous Al₂O₃, and in stacks made from the same glass, by the share of Zr among Hf and Zr"], "model": "The clean cell has 250 atoms and is 11.0 × 11.0 Å in the plane. It repeats 12 Å of amorphous ZrO₂ and 11 Å of amorphous Al₂O₃, with no vacuum. The periodic stack has 12 Å of amorphous ZrO₂ and 11 Å of amorphous Al₂O₃, with two abrupt interfaces and no hydrogen. Both glasses were melted and quenched together, with walls to keep their cations from mixing, on the learned potential NEP89, and then annealed on the learned potential PET-MAD, while a restraint kept the layers from polarising along the normal. This one was chosen from 8 that r²SCAN relaxed, by their energies, gaps, built-in fields and odd coordinations. It was made with Hf, of which Zr then replaced all. r²SCAN aged it by keeping whichever of 294 local disturbances lowered it, and relaxed its atoms and its period at a fixed area. The glass rearranged a little on that replacement, with atoms moving by up to 1.3 Å. It is one model of many possible local structures.", "method": "Plane-wave PAW DFT in our DFT code, with waves that fade out about a cutoff of 510 eV and end at 561, the one k-point (¼, ¼, ¼) and 0.01 eV of Gaussian smearing. A model of springs sketched routes for this step, with its possible partners and the sides from which they meet. A learned potential followed those, and proposed 4 routes. The meta-GGA r²SCAN took a single point at each one's top, and relaxed the ends of each, with all atoms free in a fixed lattice. It ran a climbing-image nudged elastic band of five inner images on 2 of them, and the one with about the lowest top is given, with a preference for the named bonds and for low ends. That path dipped under an end, so it was run again from the dip. The screened hybrid HSE06 then relaxed that route's ends and band again. The values in the double range-separated hybrid HISS are single points on HSE06's structures. A charge's periodic images are removed by this study's own solution of Komsa and Pasquarello's model for layered dielectrics. A band edge is the bulk's in the same functional, lined up by the potential in its layer. Every functional's start, top and end were solved with a search for lower electronic states. This is one step at one site of one model, and another mechanism can be lower. The energies have no vibrations, tunnelling or temperature.", "known_errors": "Against 10 measured activation energies of H₂'s reaction with dangling bonds and of the H's loss, with zero-point terms, HSE06 was 0.35 eV off on average (16% of their size). That missed our marks, but beat predicting no change between like cases. The others' mean misses were: HISS 0.36 eV (17%), r²SCAN 0.39 eV (18%). At the Si and Ge of a channel, its barriers counted from H₂ in the gas were on average 0.33 eV too low (21%), and its energies to free an H atom 0.48 eV too high (18%). Some of the measured barriers count from H₂ dissolved in the oxide, which could move that first error by 0.1 eV (6%) either way. Those are all in Si, SiGe, SiC or SiO₂, and no other material's, passivant's or step's energy was checked. In 162 cases drawn at random, a wider search from another seed found a top over 0.1 eV lower in r²SCAN for 11, by up to 1.05 eV (65% of its barrier). In 124 cases, VASP's r²SCAN barrier on the same structures differed by 0.01 eV on average (0.9%).", "notes": ["In HSE06 the program warned that an end may lie above its minimum, which would make the barrier from it too low.", "In HSE06 an atom over 5 Å away moves by over 0.4 Å between the ends, so the energies may include a change in the stack itself.", "In r²SCAN another route's end, with the products placed otherwise, lies 0.07 eV under this one's, so the barrier from there is that much higher.", "The two paths differ in whether O86–Al161, O88–Al124, O96–Al146, O100–Al172, Zr2–O100 and O115–Al126 change, so some of the functionals' spread may come from that."], "conventions": "The reaction energy is the end's less the start's. Each is this route's own local minimum, with the reactants or the products side by side, and their lowest form can lie well under it. Atoms keep their numbers in the clean stack, but for added ones and the site's own H, which follow those, and z runs across the layers. Each near atom is given in one periodic image, so a bond may cross the cell's edge. An IAO charge is an atom's charge in our DFT code's intrinsic atomic orbitals. This thin cell's gap is wider than the bulk's, so it can hold a carrier on atoms that it would leave in a thick layer.", "bonds_in_HSE06": {"broken": ["Zr17–H251", "O86–Al161", "O88–Al124", "O96–Al146", "O100–Al172", "Al158–O238", "Al158–H251", "O245–H252"], "formed": ["Zr2–O100", "O88–Al158", "O115–Al126", "Al159–O245", "H251–H252"]}, "barrier_eV": {"HSE06": 0.81, "HISS": 0.92, "r²SCAN": 0.81}, "reverse_barrier_eV": {"HSE06": 0.74, "HISS": 0.93, "r²SCAN": 0.63}, "reaction_energy_eV": {"HSE06": 0.07, "HISS": -0.01, "r²SCAN": 0.18}, "agreement_of_the_functionals": {"spread_of_the_barrier": "0.11 eV, or 14% of HSE06's barrier", "all_give_the_reaction_energy_one_sign": false}, "paths": {"HSE06": {"distance_along_it_angstrom": [0.0, 1.26, 2.46, 3.77, 4.97, 6.28, 6.39], "uncorrected_energy_eV": [0.0, 0.08, 0.84, 0.2, 0.09, 0.04, 0.04], "lengths_angstrom": {"Zr2–O100": [3.11, 3.1, 3.03, 2.96, 2.64, 2.24, 2.24], "Zr17–H251": [2.38, 2.54, 3.06, 2.99, 3.07, 3.09, 3.09], "O86–Al161": [2.06, 2.7, 2.72, 2.72, 2.72, 2.65, 2.64], "O88–Al124": [2.02, 2.01, 2.13, 2.23, 2.25, 2.33, 2.34], "O88–Al158": [2.82, 2.55, 1.98, 1.91, 1.93, 1.92, 1.92], "O96–Al146": [2.17, 2.15, 2.16, 2.19, 2.48, 2.91, 2.92], "O100–Al172": [1.94, 1.96, 1.98, 2.0, 2.23, 2.84, 2.84], "O115–Al126": [3.01, 2.8, 2.75, 2.71, 2.22, 2.07, 2.07], "Al123–H251": [3.29, 3.26, 2.93, 3.3, 3.57, 3.66, 3.67], "Al158–O238": [2.0, 1.99, 1.97, 2.39, 2.72, 2.58, 2.56], "Al158–H251": [1.67, 1.67, 1.94, 2.4, 2.4, 2.4, 2.39], "Al159–O245": [2.83, 2.76, 2.57, 2.4, 2.06, 2.08, 2.09], "O245–H252": [0.96, 0.96, 1.27, 2.29, 2.57, 2.55, 2.55], "H251–H252": [2.58, 2.29, 1.0, 0.75, 0.75, 0.75, 0.75]}}, "r²SCAN": {"distance_along_it_angstrom": [0.0, 0.87, 1.74, 2.4, 3.25, 3.65, 4.23], "uncorrected_energy_eV": [0.0, 0.21, 0.84, 0.41, 0.2, 0.2, 0.17], "lengths_angstrom": {"Zr17–H251": [2.37, 2.68, 3.01, 2.94, 2.97, 3.0, 3.14], "O88–Al158": [2.84, 2.44, 2.02, 1.93, 1.95, 1.95, 1.95], "Al123–H251": [3.26, 3.2, 2.94, 2.96, 3.45, 3.53, 3.42], "Al158–O238": [1.99, 1.94, 1.95, 2.04, 2.07, 2.35, 2.66], "Al158–H251": [1.67, 1.68, 1.93, 2.27, 2.36, 2.38, 2.42], "Al159–O245": [2.83, 2.72, 2.63, 2.66, 2.61, 2.42, 2.14], "O245–H252": [0.97, 0.97, 1.26, 1.86, 2.33, 2.46, 2.58], "H251–H252": [2.56, 1.97, 1.01, 0.77, 0.76, 0.75, 0.75]}}}, "hydrogen's_vibrations_in_r²SCAN": {"moving_atoms_with_all_others_held": ["H251", "H252"], "harmonic_modes_per_cm": {"start": [473, 771, 815, 1153, 1565, 3546], "top": ["983i", 550, 679, 1220, 1646, 1776], "end": [236, 280, 342, 431, 713, 4238]}, "zero_point_energy_to_add_eV": {"barrier": {"H": -0.152, "D": -0.108}, "reverse_barrier": {"H": -0.023, "D": -0.016}, "reaction_energy": {"H": -0.129, "D": -0.091}}}, "rates": {"about": "Estimates as (kT/h) exp(−barrier/kT), with any zero-point term above, and with no entropy or tunnelling. They are for atoms that already lie as at that end, so the supply of a reactant isn't in them. A barrier under 0.15 eV has none, nor has a path with no top between its ends, or an end that is held or that lies over a dip. The isotope ratio is from the harmonic partition functions of the modes above. An error of 0.1 eV is a factor of 18 at 125 °C, and of 6 at 400 °C.", "forward at 125 °C": {"log10_per_second": {"HSE06": 4.6, "HISS": 3.2, "r²SCAN": 4.6}, "spread_in_decades": 1.4, "rate_over_that_with_D_for_every_moving_H": 4.0}, "forward at 400 °C": {"log10_per_second": {"HSE06": 8.2, "HISS": 7.4, "r²SCAN": 8.2}, "spread_in_decades": 0.8, "rate_over_that_with_D_for_every_moving_H": 2.4}, "reverse at 125 °C": {"log10_per_second": {"HSE06": 3.8, "HISS": 1.4, "r²SCAN": 5.2}, "spread_in_decades": 3.8, "rate_over_that_with_D_for_every_moving_H": 2.3}, "reverse at 400 °C": {"log10_per_second": {"HSE06": 7.8, "HISS": 6.4, "r²SCAN": 8.6}, "spread_in_decades": 2.2, "rate_over_that_with_D_for_every_moving_H": 2.1}}, "electrons_in_HSE06": {"gap of amorphous ZrO₂, eV": 5.06, "start": {"iao_charges": {"H251": -0.29, "H252": 0.37, "Al158": 1.1, "Al123": 1.3, "Zr17": 1.65, "O245": -0.77}}, "top": {"iao_charges": {"H251": -0.22, "H252": 0.23, "Al158": 1.17, "Al123": 1.29, "Zr17": 1.65, "O245": -0.86}}, "end": {"iao_charges": {"H251": 0.06, "H252": 0.01, "Al158": 1.23, "Al123": 1.3, "Zr17": 1.63, "O245": -0.9}}}, "ends_in_HSE06": {"start": [{"atom": "H251", "bonds_angstrom": {"Al158": 1.666, "Zr17": 2.379}, "bond_angles_degrees": [129.1]}, {"atom": "H252", "bonds_angstrom": {"O245": 0.963}}, {"atom": "Al158", "bonds_angstrom": {"H251": 1.666, "O66": 1.817, "O232": 1.834, "O245": 1.962, "O238": 2.003}}, {"atom": "Al123", "bonds_angstrom": {"O221": 1.734, "O116": 1.737, "O188": 1.807, "O100": 1.813}, "bond_angles_degrees": [91.0, 92.6, 110.5, 111.1, 114.6, 128.2]}, {"atom": "Zr17", "bonds_angstrom": {"O50": 2.009, "O197": 2.078, "O210": 2.132, "O93": 2.132, "O85": 2.17, "O81": 2.313, "H251": 2.379}}, {"atom": "O245", "bonds_angstrom": {"H252": 0.963, "Al158": 1.962, "Al156": 1.98}, "bond_angles_degrees": [101.3, 117.6, 140.7]}], "end": [{"atom": "H251", "bonds_angstrom": {"H252": 0.753}}, {"atom": "H252", "bonds_angstrom": {"H251": 0.753}}, {"atom": "Al158", "bonds_angstrom": {"O66": 1.771, "O232": 1.786, "O245": 1.795, "O88": 1.922}, "bond_angles_degrees": [82.0, 95.2, 99.1, 108.9, 110.9, 152.2]}, {"atom": "Al123", "bonds_angstrom": {"O116": 1.729, "O221": 1.731, "O100": 1.782, "O188": 1.791}, "bond_angles_degrees": [89.8, 94.0, 99.8, 113.7, 115.3, 135.3]}, {"atom": "Zr17", "bonds_angstrom": {"O50": 1.974, "O197": 2.057, "O210": 2.062, "O93": 2.102, "O85": 2.158, "O81": 2.475}}, {"atom": "O245", "bonds_angstrom": {"Al158": 1.795, "Al156": 1.833, "Al159": 2.088}, "bond_angles_degrees": [89.1, 120.5, 145.8]}]}, "near_atoms_in_HSE06_angstrom": {"start": {"H252": [0.05, -0.76, 0.65], "H251": [-0.16, 1.6, -0.37], "O245": [-0.24, -1.02, -0.23], "Al158": [-1.36, 0.51, -0.75], "O66": [-0.89, -0.04, -2.42], "O188": [1.46, -0.52, 1.96], "Al123": [2.58, 0.12, 0.69], "O232": [-2.61, 0.23, 0.56], "O221": [2.71, -0.38, -0.97], "Al156": [0.25, -2.84, -0.85], "Al159": [1.11, -2.31, 1.89], "O50": [1.68, 1.3, -2.49], "O95": [-0.65, -2.36, 2.21], "O208": [1.55, -3.04, 0.33], "O88": [-3.25, -1.54, -1.14], "O238": [-2.84, 1.59, -1.55], "O44": [0.29, -2.36, -2.57], "O100": [2.99, 1.87, 0.86], "Al124": [-3.12, -1.58, 0.88], "Zr17": [1.04, 3.07, -1.8], "O74": [-1.42, -3.33, -1.0], "O197": [-0.61, 4.04, -0.99], "O243": [-0.71, 3.47, 2.15], "Zr29": [-2.05, 1.33, -3.52], "O85": [-0.47, 2.61, -3.29], "Al134": [-4.04, 1.21, -0.07], "O116": [3.99, -0.33, 1.59], "Zr2": [3.86, 1.21, -2.05], "O81": [1.55, 4.25, 0.12], "O210": [3.17, 3.13, -1.79], "Al172": [2.98, 3.79, 1.19], "Al152": [4.4, 1.42, 2.01], "O93": [1.65, 4.29, -3.44], "O96": [4.61, 3.31, 2.08], "Al146": [3.78, 4.02, 3.95], "O115": [4.61, -5.46, 3.91], "Al126": [-4.55, 3.99, 5.71], "Al161": [2.73, 0.94, 10.46], "O86": [1.09, 1.37, 11.63]}, "top, those over 0.1 Å from the start": {"H252": [0.0, 0.0, 0.0], "H251": [-0.14, 0.99, -0.05], "O245": [-0.34, -1.21, -0.14], "Al158": [-1.69, 0.06, -0.76], "O232": [-2.71, 0.27, 0.75], "Al159": [1.0, -2.2, 1.82], "O50": [1.68, 1.31, -2.36], "O95": [-0.7, -2.38, 2.31], "O88": [-3.05, -1.34, -1.07], "O238": [-2.87, 1.46, -1.47], "Al124": [-3.11, -1.59, 1.05], "Zr17": [1.1, 3.14, -1.83], "O74": [-1.46, -3.4, -1.09], "O197": [-0.6, 3.94, -0.96], "Zr29": [-2.04, 1.36, -3.4], "O115": [4.68, -5.48, 4.09], "Al126": [-4.63, 4.01, 5.65], "Al161": [2.99, 0.9, 10.31], "O86": [0.78, 1.47, 11.78]}, "end, those over 0.1 Å from the start": {"H252": [0.05, 1.09, 0.17], "H251": [-0.5, 1.58, 0.26], "O245": [-0.15, -1.44, -0.04], "Al158": [-1.47, -0.4, -0.66], "O66": [-0.76, -0.18, -2.27], "Al123": [2.67, -0.22, 0.58], "O232": [-2.58, 0.08, 0.66], "O221": [2.81, -0.8, -1.05], "Al156": [0.28, -3.01, -0.88], "Al159": [0.85, -2.13, 1.66], "O50": [1.68, 1.21, -2.03], "O95": [-0.81, -2.36, 2.33], "O208": [1.55, -3.23, 0.35], "O88": [-2.96, -1.51, -1.14], "O238": [-2.92, 1.48, -1.62], "O44": [0.39, -2.52, -2.62], "O100": [3.27, 1.44, 0.36], "Al124": [-3.07, -1.69, 1.19], "Zr17": [1.18, 3.11, -1.84], "O74": [-1.38, -3.55, -1.12], "O197": [-0.46, 3.88, -0.87], "Zr29": [-1.94, 1.24, -3.41], "O85": [-0.32, 2.51, -3.27], "Al134": [-3.94, 1.12, -0.08], "O116": [4.05, -0.58, 1.57], "Zr2": [3.88, 1.18, -1.78], "O81": [1.7, 4.32, 0.26], "Al172": [3.18, 4.14, 1.25], "Al152": [4.41, 1.27, 1.79], "O93": [1.73, 4.23, -3.53], "O96": [4.58, 3.18, 1.76], "Al146": [3.62, 4.31, 4.27], "O115": [4.82, -5.47, 4.65], "Al126": [-4.88, 4.21, 5.57], "Al161": [2.92, 0.93, 10.33], "O86": [0.8, 1.45, 11.81]}}, "other_routes_in_r²SCAN": ["Its top lies 0.01 eV over the given one's."], "run_times": ["r²SCAN relaxation in our DFT code (250 atoms): 46 s on 16 vCPUs (AMD EPYC).", "r²SCAN single point with a search for lower states in our DFT code, 4 runs (250 to 251 atoms): 138 to 591 s each on 16 vCPUs (AMD EPYC, Intel Xeon).", "sketches of the reaction's routes from a model of springs: 4 s on 2 vCPUs (AMD EPYC).", "searches for saddles and their ends with a learned potential, and not DFT (251 atoms): 47 s on one shared H100.", "r²SCAN single point in our DFT code, 4 runs (251 atoms): 36 to 72 s each on 16 vCPUs (AMD EPYC, Intel Xeon, Intel Xeon Platinum 8488C).", "r²SCAN relaxation of a reaction's end in our DFT code, 10 runs (251 atoms): 111 to 721 s each on 16 vCPUs (AMD EPYC, Intel Xeon).", "r²SCAN elastic band in our DFT code, 3 runs (251 atoms): 646 to 1,404 s each on 16 vCPUs (AMD EPYC, Intel Xeon).", "HSE06 relaxation in our DFT code (250 atoms): 357 s on 16 vCPUs (AMD EPYC).", "HSE06 single point with a search for lower states in our DFT code, 4 runs (250 to 251 atoms): 613 to 2,011 s each on 32 vCPUs (AMD EPYC, Intel Xeon).", "HSE06 relaxation of a reaction's end in our DFT code, 2 runs (251 atoms): 503 to 1,211 s each on 16 vCPUs (Intel Xeon).", "HSE06 elastic band in our DFT code (251 atoms): 176 s on one H100.", "HISS single point with a search for lower states in our DFT code, 4 runs (250 to 251 atoms): 638 to 1,262 s each on 32 vCPUs (AMD EPYC, Intel Xeon).", "r²SCAN displacements of hydrogen in our DFT code, 3 runs (251 atoms): 333 to 572 s each on 16 vCPUs (AMD EPYC, Intel Xeon)."]}